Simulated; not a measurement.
{"formula": "Ba2HgS5", "space_group": "Pnma", "property": "relaxed structure and ground state", "method": {"name": "r²SCAN+D4", "program": "dft", "in_general": "The crystal is relaxed with density functional theory in a plane-wave PAW code, using r²SCAN+D4, with spin. That is r²SCAN, a meta-GGA functional, with the D4 correction for dispersion forces. DFT starts from a learned potential's guess (PET-MAD or PET-OMat) where that lies near the starting structure, and from the starting structure too where the guess goes far. A few collinear magnetic orders are tried wherever a moment survives, and the relaxation keeps the starting symmetry unless such an order lowers it. All this is at 0 K, for perfectly ordered crystals, without zero-point energy, spin–orbit coupling or a Hubbard U. D4 adds an attraction between pairs of atoms, whose strength goes by their elements, their numbers of neighbours and their estimated charges, and a term for triples. For many elements the pairs' strength can change abruptly with the number of neighbours, which put steps of up to 40 meV per atom in the energies of their measured crystals as we scaled the cells. Such steps turned up with Be, Na, Mg, K, Ca, Cr, Mn, Fe, Co, Ni, Rb, Sr, Tc, Ru, Pd, In, Sn, Cs, Ba, Eu, Re, Os, Tl and Pb, though seldom with some of them. Smaller ones, of up to about 7 meV per atom, also turned up with some of the other elements, most often Mo and W."}, "notes": ["The dispersion term of r²SCAN+D4 can change abruptly with an atom's number of neighbours. As we scaled measured crystals' cells, this put steps of up to 10 meV per atom in the energies of some with Ba. We didn't check this crystal or its elements' references for such a step. One could make its cell and energy wrong."], "structure": {"cell": {"a": 12.212, "b": 8.655, "c": 8.37}, "sites": [["Ba", "8d", 0.1883, 0.0064, 0.1431], ["Hg", "4c", 0.4914, 0.25, 0.9853], ["S", "4c", 0.1768, 0.25, 0.4442], ["S", "4c", 0.3059, 0.25, 0.9096], ["S", "4c", 0.4726, 0.25, 0.4302], ["S", "8d", 0.0678, 0.5511, 0.804]], "relaxed_in": "r²SCAN+D4", "starting_structure": "a measured one from the Crystallography Open Database", "before_relaxation": {"space_group": "Pnma", "cell": {"a": 12.19, "b": 8.677, "c": 8.371}, "sites": [["Ba", "8d", 0.1895, 0.0067, 0.1435], ["Hg", "4c", 0.491, 0.25, 0.9878], ["S", "4c", 0.177, 0.25, 0.4436], ["S", "4c", 0.3062, 0.25, 0.9091], ["S", "4c", 0.4736, 0.25, 0.4327], ["S", "8d", 0.0674, 0.5513, 0.8046]]}}, "values": {"volume_Å3_per_atom": 27.64, "density_g_per_cm3": 4.77, "formation_energy_eV_per_atom": -1.372, "band_gap_eV": 1.94, "least_direct_gap_eV": 1.94, "magnetic_order": "none"}, "measured": ["Measured at an unlisted temperature: a = 12.190 Å, b = 8.677 Å and c = 8.371 Å (Islam et al., Inorganic Chemistry, 2014; COD 4338118). The relaxed volume is 0.1% smaller. In the measured cell, the relaxed fractional coordinates put every atom within 0.03 Å of its measured place."], "notes_on_the_results": {"notes": ["Relaxed Ba₂HgS₅: space group Pnma, 32 atoms in the primitive cell, 27.64 Å³ per atom, 4.77 g/cm³", "Neighbours: Ba has 9 S at 3.15 to 3.46 Å. Hg has 4 S (1 at 2.34, 1 at 2.35 and 2 at 3.26 Å, the nearest two 179° apart) [HgS₄, with angles of 64, 90 and 179°; 3 more S at 3.68 to 3.73 Å]. S1 has 1 Hg at 2.34 Å and 4 Ba (2 at 3.23 and 2 at 3.29 Å). S2 has 1 Hg at 2.35 Å and 4 Ba (2 at 3.15 and 2 at 3.21 Å). S3 has 2 S at 2.08 Å (112° apart) and 4 Ba (2 at 3.43 and 2 at 3.46 Å). S4 has 1 S at 2.08 Å, 3 Ba (1 at 3.18, 1 at 3.24 and 1 at 3.29 Å) and 1 Hg at 3.26 Å.", "Formation energy: −1.372 eV per atom, from bcc Ba (space group Im-3m), solid Hg (space group R-3m) and orthorhombic S₈ (space group Fddd).", "Magnetism: no moments survive from a start with parallel spins.", "Band gap (r²SCAN+D4): 1.94 eV, direct, at a point near k = (0, 0, 0.42). Here k is in the reciprocal axes of the conventional cell."]}, "run_times": {"this_calculation": ["The learned potential PET-MAD, first guess at the structure, which DFT may not use (32 atoms): 11 s on 4 vCPUs (AMD EPYC).", "r²SCAN+D4 single point, 2 runs (32 atoms): 11 s (54 k-points) and 26 s (18 k-points, spin-polarised) on 16 vCPUs.", "r²SCAN+D4 relaxation (32 atoms, 18 k-points, 7 steps): 40 s on 16 vCPUs (Intel Xeon).", "r²SCAN+D4 single point with band energies, 3 runs (32 atoms, 18 k-points): from 11 s (bands at 4 k-points) to 24 s (bands at 48 k-points) on 16 vCPUs (AMD EPYC), summing to 46 s.", "Together these used 34 vCPU-minutes."]}}